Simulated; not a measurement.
{"formula": "TiRh2Pt", "space_group": "P4/mmm", "property": "electric field gradients and quadrupole couplings", "method": {"name": "r²SCAN", "program": "dft", "known_error": "These runs use's own PAW data, which differ from the ground state's."}, "notes": ["The gradients are for atoms at rest. Vzz is the tensor's principal value of largest size. A coupling is the size of eQVzz/h, for the isotope's tabulated quadrupole moment Q (Stone, IAEA, INDC(NDS)-0833, 2021).", "Spin–orbit coupling is left out, which can move the gradients at and beside Pt. In our tests it moved some heavy elements' by next to nothing, and Bi's in Bi₂Se₃ by over half.", "We haven't compared a gradient at Pt with measurement, so the known error doesn't cover it."], "caution": "Some of these results are doubtful; see the notes after them.", "structure": {"cell": {"a": 3.869, "c": 3.808}, "sites": [["Ti", "1a", 0, 0, 0], ["Rh", "2e", 0, 0.5, 0.5], ["Pt", "1c", 0.5, 0.5, 0]], "relaxed_in": "r²SCAN", "starting_structure": "a calculated one from the Alexandria database"}, "values": {"sites": {"Ti": {"Vzz_1e21_V_per_m2": 0.05, "asymmetry": 0.0, "isotope": "49Ti", "quadrupole_coupling_size_MHz": 0.287, "highest_NQR_line_MHz": 0.062}, "Rh": {"Vzz_1e21_V_per_m2": -3.12, "asymmetry": 0.05}, "Pt": {"Vzz_1e21_V_per_m2": -6.38, "asymmetry": 0.0, "Vzz_axis": "along c"}}}, "ground_state": {"method": "r²SCAN", "program": "dft", "energy_above_hull_meV_per_atom": 0, "magnetic_order": "none"}, "notes_on_the_results": {"notes": ["By Löwdin's projections in the DFT code, Pt's d orbitals hold 8.84 electrons, and dxy + dx²−y² − (dxz + dyz)/2 − dz² is +0.03, with z along the axis of Vzz. These counts move charge from anions to cations, so they compare only between sites with like neighbours, and to about 0.03 electron. A positive imbalance makes Vzz more positive, but uneven p orbitals, which aren't counted, often outweigh it.", "The gradient at Pt is what is left of large parts that cancel.", "At Ti and Rh, a coarser mesh of k-points may change the gradient by up to a quarter, or by 0.04 × 10²¹ V/m² where it is small."]}, "run_times": {"this_property": ["r²SCAN single point with electric field gradients (4 atoms, 17,640 k-points): 92 s on 4 vCPUs (Intel Xeon).", "r²SCAN single point with electric field gradients on a coarser k-mesh as a check (4 atoms, 6,750 k-points): 18 s on 4 vCPUs (Intel Xeon).", "r²SCAN single point (4 atoms, 3,456 k-points): 23 s on 4 vCPUs (AMD EPYC).", "Together these used 8.9 vCPU-minutes."]}}